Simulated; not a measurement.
{"formula": "Ce4U2O11", "space_group": "C2", "property": "magnetic ground state among collinear orders", "method": {"name": "r²SCAN+U (U = 1 eV on Ce and 1 eV on uranium)", "program": "dft", "known_error": "On oxides and halides of Ce and uranium we have tested it on only two measured magnets, which are too few to give its error."}, "notes": ["The moments are spins alone, and a site's is that within a sphere whose radius is about 0.4 of its atom's shortest bond.", "A label such as Ce1 counts that element's sites, in the structure's order.", "The values with spin–orbit coupling rest on a further run, with no atom moved and the spins started along c. All the others leave it out. A small change in an actinide's spin doesn't show that the coupling matters little.", "The polarisation is averaged over about 0.1 eV.", "The moments on uranium are the spins alone, without the orbital moment, which opposes the spin and is usually as large or larger. The real moments on uranium, and their order, may be quite different, or they may vanish.", "The electrons with a U may settle in several states, and this is the lowest that a search found in this cell. The moment on Ce is the spin alone, without the orbital moment, which opposes the spin and is usually larger."], "caution": "Some of these results are doubtful; see the notes after them.", "structure": {"cell": {"a": 12.366, "b": 5.532, "c": 7.729, "beta": 108}, "sites": [["Ce", "4c", 0.0012, 0, 0.7612], ["Ce", "4c", 0.1792, 0.4603, 0.5883], ["U", "4c", 0.1631, 0.4922, 0.079], ["O", "2a", 0, 0.263, 0], ["O", "2a", 0, 0.7523, 0], ["O", "2b", 0, 0.2286, 0.5], ["O", "4c", 0.1463, 0.7127, 0.8091], ["O", "4c", 0.1536, 0.7322, 0.3467], ["O", "4c", 0.169, 0.2372, 0.3176], ["O", "4c", 0.1811, 0.2197, 0.8487]], "relaxed_in": "r²SCAN+U (U = 1 eV on Ce and 1 eV on uranium)", "starting_structure": "a guess, made by putting other elements into another crystal's structure, and relaxing or resizing it with learned potentials"}, "values": {"magnetic_order": "ferromagnetic", "kind_of_order_is_decided_in_this_method": false, "net_moment_μB_per_formula_unit": 6.0, "magnetisation_T": 0.28, "site_moments_μB": {"Ce1": 0.51, "Ce2": 0.54, "U": 1.61, "O1": -0.04, "O4": -0.03, "O6": -0.03}, "spin_polarisation_at_fermi_level_percent": 100, "whole_band_gap_of_the_insulating_spin_eV": 3.62, "with_spin_orbit": {"sizes_of_spin_moments_μB": {"Ce": 0.53, "U": 1.49}, "net_spin_moment_μB_per_formula_unit": 5.75}, "without_it_on_the_same_k_points": {"sizes_of_spin_moments_μB": {"Ce": 0.53, "U": 1.61}, "net_spin_moment_μB_per_formula_unit": 6.0}, "list_of_orders": [{"order": "parallel spins", "energy_meV_per_magnetic_atom": 0}, {"order": "spins opposed in all of the U–U pairs at 3.84 Å, all at 6.78 Å and all of the Ce1–Ce2 pairs at 3.79 Å", "energy_meV_per_magnetic_atom": 3.8}, {"order": "spins opposed in none of the U–U pairs at 3.84 Å, 1/3 at 6.78 Å and none of the Ce1–Ce2 pairs at 3.79 Å", "energy_meV_per_magnetic_atom": 4.6}]}, "ground_state": {"method": "r²SCAN+U", "program": "dft", "energy_above_hull_meV_per_atom": 59}, "notes_on_the_results": {"notes": ["By their coarse meshes of k-points, the list's energies can be several meV off.", "The magnetic order is undecided, since the lowest states are too close to rank with confidence. One of them has opposed spins and no net moment, and the values are for another.", "This is the lowest state found from 36 collinear starts (one more did not converge). The list's distances and energies, per Ce or U atom, are from rougher runs with fewer k-points, on the structure relaxed from parallel spins. With the full k-points, and relaxed only where that promised a gain, the best other state lies 3.8 meV per Ce or U atom higher. The list leaves out further states, from +5.2 up.", "It is a half-metal, with its gap in the minority spin.", "The crystal comes out as a metal with its U, which suits insulators: a U favours moments, and an order of charges or orbitals that would open a gap can be missed."]}}